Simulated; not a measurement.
{"formula": "La2Zn3Al", "space_group": "Fmmm", "property": "plasma frequency and Fermi velocity", "method": {"name": "r²SCAN", "program": "The DFT code and BoltzTraP2 26.3.1", "known_error": "In our tests on 28 metals, its plasma frequencies missed the measured ones by 13% in the median and were mostly too high, most of all in the magnets Fe and FeSn, at 1.7 and 2.6 times the measured."}, "notes": ["BoltzTraP2 interpolated the bands from 2293 irreducible k-points. The sums over the Fermi surface are at 300 K, without spin–orbit coupling. The plasma frequency is Drude's, unscreened. All electrons are taken to have one mean free path λ, which isn't calculated. Correlations that make electrons heavier are left out.", "These are the figures of the magnetic order that is given, and can change much with that order."], "caution": "The crystal's structure or ground state is in some doubt; see the notes after the results.", "structure": {"cell": {"a": 7.808, "b": 9.177, "c": 15.837}, "sites": [["La", "8f", 0.25, 0.25, 0.25], ["La", "8g", 0.2349, 0, 0], ["Zn", "8i", 0, 0, 0.1682], ["Zn", "16m", 0, 0.2455, 0.4173], ["Al", "8i", 0, 0, 0.336]], "relaxed_in": "r²SCAN", "starting_structure": "a calculated one from the Alexandria database"}, "values": {"plasma_frequency_eV": 2.7, "rms_fermi_velocity_1e5_m_per_s": 3.01, "resistivity_times_mean_free_path_1e-16_ohm_m2": 22.5, "lowest_plasma_frequency_eV": 2.65, "highest_plasma_frequency_eV": 2.79, "resistivity_times_mean_free_path_along_best_axis_1e-16_ohm_m2": 20.5, "resistivity_times_mean_free_path_along_worst_axis_1e-16_ohm_m2": 25.5, "spin_polarisation_of_current_percent": 14}, "ground_state": {"method": "r²SCAN", "program": "dft", "energy_above_hull_meV_per_atom": 36, "magnetic_order": "ferromagnetic", "kind_of_order_is_decided_in_this_method": false}, "notes_on_the_results": {"notes": ["The plasma frequency is 2.79 eV along b, 2.66 along c and 2.65 along a, with a root mean square of 2.70.", "The resistivity times λ is 20.5 × 10⁻¹⁶ Ω m² along a, 22.2 along b and 25.5 along c, with a harmonic mean of 22.5.", "The mean plasma frequency is 2.04 eV for the majority spin and 1.77 eV for the minority spin, which add in squares. In these sums the two spins have 0.37 and 0.35 states per eV and atom, with root-mean-square velocities of 3.18 and 2.83 × 10⁵ m/s. With one relaxation time, the current's spin polarisation is 14%, in favour of the majority spin.", "The remaining notes are on the crystal's structure and ground state.", "Another structure of this formula, one from our own calculations in space group Cm, lies 33 meV per atom below the crystal.", "The magnetic order is undecided, since the lowest states are too close to rank with confidence. DFT often gives a metal weak moments that the real one lacks, so this one's may not be real."]}, "run_times": {"this_property": ["r²SCAN single point with band energies, 11 runs (12 atoms, 320 k-points, spin-polarised): from 30 s (bands at 56 k-points) to 1.7 min (bands at 765 k-points) on 16 vCPUs (AMD EPYC), summing to 13 min.", "BoltzTraP2, band interpolation and Boltzmann transport, 5 runs (12 atoms): from 6 s (18 bands, 56 irreducible k-points) to 44 s (19 bands, 2,293 irreducible k-points) on 4 vCPUs (AMD EPYC), summing to 73 s.", "Together these used 3.5 vCPU-hours."]}}